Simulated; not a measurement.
{"formula": "ZnP2O6", "space_group": "Cc", "property": "refractive index and optical absorption", "method": {"name": "r²SCAN by independent particles, moved to HSE06's gap, without excitons, local fields, phonons or spin–orbit coupling", "program": "dft", "known_error": "In our tests on 54 crystals with direct gaps over 1.2 eV, it missed the refractive index measured below the gap by 3% on average, while Abbe numbers were about a quarter too high, and absorption near the edge was often only half the measured."}, "notes": ["The onsets share the error of HSE06's gap. In our tests on 19 crystals other than halides to which it gave over 6 eV, HSE06 missed the measured gap, mostly an edge of absorption, by 0.65 eV on average, and was usually too narrow.", "The remaining notes are on the crystal's structure and ground state.", "A real form can lie above another if it is made at high pressure or temperature. DFT can also misrank two forms, as r²SCAN puts rutile above anatase, and hcp Co above bcc.", "The gap in r²SCAN is typically 20 to 30% too narrow, by our tests."], "caution": "The crystal's structure or ground state is in some doubt; see the notes after the results.", "structure": {"cell": {"a": 7.658, "b": 7.628, "c": 16.346, "beta": 92.07}, "sites": [["Zn", "4a", 0, 0.0993, 0], ["Zn", "4a", 0.0896, 0.1937, 0.2155], ["P", "4a", 0.176, 0.2105, 0.7435], ["P", "4a", 0.1893, 0.4806, 0.3554], ["P", "4a", 0.4108, 0.0176, 0.9727], ["P", "4a", 0.4153, 0.2705, 0.108], ["O", "4a", 0.0016, 0.4328, 0.3895], ["O", "4a", 0.0361, 0.3027, 0.6817], ["O", "4a", 0.1177, 0.0316, 0.7657], ["O", "4a", 0.1542, 0.3242, 0.8235], ["O", "4a", 0.2195, 0.3607, 0.2857], ["O", "4a", 0.2204, 0.0371, 0.9563], ["O", "4a", 0.2331, 0.2084, 0.1201], ["O", "4a", 0.3212, 0.4926, 0.4238], ["O", "4a", 0.3515, 0.2314, 0.7088], ["O", "4a", 0.4501, 0.4618, 0.0974], ["O", "4a", 0.478, 0.1515, 0.506], ["O", "4a", 0.4881, 0.1711, 0.0307]], "relaxed_in": "r²SCAN", "starting_structure": "a measured one from the Crystallography Open Database"}, "values": {"refractive_index_at_long_wavelengths": 1.56, "electronic_permittivity": 2.44, "refractive_index_at_589_nm": 1.57, "refractive_index_at_589_nm_by_polarisation": {"along c": 1.56, "along b": 1.57, "perpendicular to the bc plane": 1.58}, "birefringence_at_long_wavelengths": 0.012, "birefringence_at_589_nm": 0.012, "abbe_number": 80, "onset_of_direct_absorption_at_1_per_μm_eV": 7.34, "onset_above_band_gap_eV": 0.39, "onset_of_direct_absorption_at_10_per_μm_eV": 8.48, "direct_absorption_at_589_nm_per_μm": 0, "efficiency_of_an_ideal_solar_cell_0.5_μm_thick_by_direct_absorption_percent": 0.0}, "measured": ["Measured on Zn(PO3)2 (amorphous): refractive index 1.526 (at 546.1 nm).", "Measured on Zn(PO3)2 (amorphous): refractive index 1.526 (at 546.06 nm, melt-quenched glass)."], "ground_state": {"method": "r²SCAN", "program": "dft", "energy_above_hull_meV_per_atom": 15, "magnetic_order": "none"}, "notes_on_the_results": {"notes": ["Every transition is moved up by 1.30 eV, which makes the least direct gap 6.95 eV, as in HSE06. That is also its band gap.", "The transition across r²SCAN's least direct gap, at Γ, is forbidden or nearly so: its Kane energy 2|p|²/m is under 0.01 eV. The first transition at that point whose mean Kane energy is 1 eV or more lies 1.12 eV higher.", "Direct absorption that is under 1 per μm, but can still matter in a thick piece, begins at the least direct gap of 6.95 eV.", "Some polarisation reaches 1 per μm at 7.14 eV, and at 7.48 eV all of them do, a spread of 0.34 eV. The first polarisation lies at 11° from c and the last along b, 90° apart.", "Up to 14 eV, the mean ε₂, smoothed, has peaks of 1.1 at 9.3 eV and 3.0 at 12.0 eV.", "The remaining notes are on the crystal's structure and ground state.", "The crystal lies 15 meV per atom above another structure of this formula, a measured one (COD 1007095) in space group C2/c."]}, "run_times": {"this_property": ["HSE06 single point with band energies (36 atoms, 15 k-points, bands at 5 k-points): 61 s on 16 vCPUs (AMD EPYC).", "r²SCAN single point with independent-particle optics, 2 runs (36 atoms, 36 k-points): 28 s (1 k-point for the optics, 72 empty bands) and 5.4 min (111 empty bands) on 16 vCPUs (AMD EPYC).", "Together these used 1.8 vCPU-hours."]}}